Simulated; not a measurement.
{"formula": "CoS2", "space_group": "C2/m", "property": "electric field gradients and quadrupole couplings", "method": {"name": "r²SCAN", "program": "dft", "known_error": "In our tests on 74 crystals, none a known magnet or with a U, 83 quadrupole couplings lay typically 10% from the measured ones, but small ones can be far off, and in four salts with nearly degenerate d orbitals Fe's Mössbauer splittings were mostly 1.6 to 3 times too large."}, "notes": ["The gradients are for atoms at rest. Vzz is the tensor's principal value of largest size. A coupling is the size of eQVzz/h, for the isotope's tabulated quadrupole moment Q (Stone, IAEA, INDC(NDS)-0833, 2021). A site's number counts its element's sites in the structure's order.", "The gradients are those of the magnetic state, whose order, uneven filling of the orbitals or slight distortion can give a site a gradient or an asymmetry that the structure's symmetry forbids. Where it makes a site's atoms differ, the largest is given. An NQR line leaves out the hyperfine field of that order, which would split it.", "The remaining notes are on the crystal's structure and ground state.", "Without a U, r²SCAN can turn an insulating sulfide or selenide with moments into a metal, as r²SCAN did GaV₄S₈ in our tests, though most such metals had no gap in HSE06 either.", "r²SCAN can give a metal moments that are too large, or that the real one lacks, and can choose the wrong order."], "caution": "Some of these results are doubtful; see the notes after them.", "values": {"sites": {"Co1": {"Vzz_1e21_V_per_m2": 2.32, "asymmetry": 0.79, "Vzz_axis": "at 55° to its shortest bond (to S)", "isotope": "59Co", "quadrupole_coupling_size_MHz": 23.6, "highest_NQR_line_MHz": 4.71}, "Co2": {"Vzz_1e21_V_per_m2": -1.47, "asymmetry": 0.88, "Vzz_axis": "along b", "isotope": "59Co", "quadrupole_coupling_size_MHz": 15.0, "highest_NQR_line_MHz": 2.94}, "S1": {"Vzz_1e21_V_per_m2": -4.0, "asymmetry": 0.5, "isotope": "33S", "quadrupole_coupling_size_MHz": 6.71, "highest_NQR_line_MHz": 3.49}, "S2": {"Vzz_1e21_V_per_m2": 10.3, "asymmetry": 0.13, "isotope": "33S", "quadrupole_coupling_size_MHz": 17.4, "highest_NQR_line_MHz": 8.7}, "S3": {"Vzz_1e21_V_per_m2": 16.5, "asymmetry": 0.18, "isotope": "33S", "quadrupole_coupling_size_MHz": 27.7, "highest_NQR_line_MHz": 13.9}}}, "structure": {"cell": {"a": 16.799, "b": 3.358, "c": 4.553, "beta": 90.03}, "sites": [["Co", "2a", 0, 0, 0], ["Co", "4i", 0.3414, 0, 0.4745], ["S", "4i", 0.1213, 0, 0.809], ["S", "4i", 0.2147, 0, 0.2692], ["S", "4i", 0.4595, 0, 0.6911]], "relaxed_in": "r²SCAN", "starting_structure": "a calculated one from the Alexandria database"}, "ground_state": {"method": "r²SCAN", "program": "dft", "energy_above_hull_meV_per_atom": 50, "magnetic_order": "antiferromagnetic", "kind_of_order_is_decided_in_this_method": false}, "notes_on_the_results": {"notes": ["By Löwdin's projections, Co1's d orbitals hold 7.80 electrons, and dxy + dx²−y² − (dxz + dyz)/2 − dz² is +0.07, with z along the axis of Vzz; Co2's d orbitals hold 7.79 electrons, and dxy + dx²−y² − (dxz + dyz)/2 − dz² is +0.04, with z along the axis of Vzz. These counts move charge from anions to cations, so they compare only between sites with like neighbours, and to about 0.03 electron. A positive imbalance makes Vzz more positive, but uneven p orbitals, which aren't counted, often outweigh it.", "At S1, S2 and S3, a coarser mesh of k-points may change the gradient by up to a quarter, or by 0.04 × 10²¹ V/m² where it is small.", "Where the asymmetry is near 1, Vzz's sign and axis say little.", "The remaining notes are on the crystal's structure and ground state.", "The crystal lies 50 meV per atom above another structure of this formula, a measured one (COD 9007682) in space group Pa-3.", "The magnetic order is undecided, since the lowest states are too close to rank with confidence."]}, "run_times": {"this_property": ["r²SCAN single point with electric field gradients, 2 runs (18 atoms, spin-polarised): 80 s (336 k-points) and 1.7 min (720 k-points) on 16 vCPUs.", "r²SCAN single point (18 atoms, 400 k-points, spin-polarised): 1.8 min on 16 vCPUs (Intel Xeon).", "Together these used 77 vCPU-minutes."]}}